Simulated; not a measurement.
{"formula": "PbUSiO6·H2O", "space_group": "P2_1/c", "property": "electric field gradients and quadrupole couplings", "method": {"name": "r²SCAN", "program": "dft", "known_error": "In our tests on 74 crystals, 83 quadrupole couplings of various elements lay typically 10% from the measured ones, and within 25% four times in five, though small ones can be far off."}, "notes": ["The gradients are for atoms at rest. Vzz is the tensor's principal value of largest size. A coupling is the size of eQVzz/h, for the isotope's tabulated quadrupole moment Q (Stone, IAEA, INDC(NDS)-0833, 2021). A site's number counts its element's sites in the structure's order. The gradients are calculated with harder PAW data than usual, which can change the gradients at elements other than U by about a tenth.", "Spin–orbit coupling is left out, which can move the gradients at and beside Pb and U. In our tests it moved some heavy elements' by next to nothing, and Bi's in Bi₂Se₃ by over half.", "Our tests had no ²H. Where water or a CH₃, NH₃ or NH₄ group turns, a measured coupling is an average, and can be far smaller.", "The remaining notes are on the crystal's structure and ground state.", "Where empty 5f levels set the gap, that in r²SCAN can be far narrower than a hybrid functional's, and we haven't tested it against measurement.", "With spin–orbit coupling a gap in r²SCAN is usually too narrow, so it needn't be nearer the real one than the gap without."], "caution": "Some of these results are doubtful; see the notes after them.", "structure": {"cell": {"a": 6.782, "b": 6.897, "c": 13.293, "beta": 104.24}, "sites": [["Pb", "4e", 0.065, 0.0658, 0.3783], ["U", "4e", 0.4758, 0.227, 0.1769], ["H", "4e", 0.0622, 0.5192, 0.589], ["H", "4e", 0.1341, 0.5238, 0.3751], ["Si", "4e", 0.4042, 0.7107, 0.0738], ["O", "4e", 0.0695, 0.0723, 0.9103], ["O", "4e", 0.1747, 0.633, 0.026], ["O", "4e", 0.2051, 0.2249, 0.6634], ["O", "4e", 0.2486, 0.6855, 0.2999], ["O", "4e", 0.4102, 0.5935, 0.6441], ["O", "4e", 0.4629, 0.2315, 0.5112], ["O", "4e", 0.4774, 0.0606, 0.3338]], "relaxed_in": "r²SCAN", "starting_structure": "a calculated one from the Materials Project"}, "values": {"sites": {"Pb": {"Vzz_1e21_V_per_m2": 28.0, "asymmetry": 0.87}, "U": {"Vzz_1e21_V_per_m2": 79.1, "asymmetry": 0.58, "Vzz_axis": "towards a neighbouring O"}, "H1": {"Vzz_1e21_V_per_m2": 4.0, "asymmetry": 0.11, "isotope": "2H", "quadrupole_coupling_size_MHz": 0.276, "highest_NQR_line_MHz": 0.215}, "H2": {"Vzz_1e21_V_per_m2": 3.56, "asymmetry": 0.12, "isotope": "2H", "quadrupole_coupling_size_MHz": 0.246, "highest_NQR_line_MHz": 0.192}, "Si": {"Vzz_1e21_V_per_m2": 2.29, "asymmetry": 0.34}, "O1": {"Vzz_1e21_V_per_m2": -13.9, "asymmetry": 0.77, "isotope": "17O", "quadrupole_coupling_size_MHz": 8.63, "highest_NQR_line_MHz": 2.37}, "O2": {"Vzz_1e21_V_per_m2": -5.67, "asymmetry": 0.79, "isotope": "17O", "quadrupole_coupling_size_MHz": 3.51, "highest_NQR_line_MHz": 0.961}, "O3": {"Vzz_1e21_V_per_m2": 2.16, "asymmetry": 0.22, "isotope": "17O", "quadrupole_coupling_size_MHz": 1.34, "highest_NQR_line_MHz": 0.397}, "O4": {"Vzz_1e21_V_per_m2": 1.53, "asymmetry": 0.28, "isotope": "17O", "quadrupole_coupling_size_MHz": 0.949, "highest_NQR_line_MHz": 0.28}, "O5": {"Vzz_1e21_V_per_m2": 4.43, "asymmetry": 0.94, "isotope": "17O", "quadrupole_coupling_size_MHz": 2.74, "highest_NQR_line_MHz": 0.732}, "O6": {"Vzz_1e21_V_per_m2": 4.44, "asymmetry": 0.15, "isotope": "17O", "quadrupole_coupling_size_MHz": 2.75, "highest_NQR_line_MHz": 0.821}, "O7": {"Vzz_1e21_V_per_m2": 3.44, "asymmetry": 0.94, "isotope": "17O", "quadrupole_coupling_size_MHz": 2.13, "highest_NQR_line_MHz": 0.569}}}, "ground_state": {"method": "r²SCAN", "program": "dft", "energy_above_hull_meV_per_atom": 0, "magnetic_order": "none"}, "notes_on_the_results": {"notes": ["Where the asymmetry is near 1, Vzz's sign and axis say little.", "The remaining notes are on the crystal's structure and ground state.", "The ground state's band edges weren't searched for again with spin–orbit coupling, so its gap with that may be too wide."]}, "run_times": {"this_property": ["r²SCAN single point with electric field gradients (48 atoms, 72 k-points, 800 eV cutoff): 85 s on 16 vCPUs (AMD EPYC)."]}}